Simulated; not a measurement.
{"formula": "Y2IrB6", "space_group": "Pbam", "property": "optical response and colour of a metal", "method": {"name": "r²SCAN", "program": "dft", "known_error": "In our tests on 21 metals, its reflectance near 633 nm missed the measured one by 4 percentage points in the median, but by 19 to 28 in copper, TiN and AuAl₂, and in an earlier test by 38 in VN."}, "notes": ["The spectrum is that of independent particles, without local fields or spin–orbit coupling. The free electrons' damping isn't calculated, but taken as 0.1 eV. The transitions between bands are smeared by 0.1 eV, and their lifetimes, which would smooth peaks and dips, are left out.", "A reflectance is a flat surface's at normal incidence, and the colour is that of its mirror reflection in daylight. They and ε are means over polarisations. The film is free-standing and has that mean ε, and the sunlight is AM1.5G. The sphere is far smaller than the wavelength, and a value for a range is a mean over photon energy.", "The lowest plasmon is taken as the first energy at which ε₁ rises through zero with an ε₂ under 2, or under 5 if that zero is sharp. The strongest peak of energy loss can lie far higher. Over 8 eV ε₁ often grazes zero, so the plasmon can be many eV wide, and another zero could have counted. Its energy hasn't been tested against measurement."], "values": {"unscreened_plasma_energy_of_free_electrons_eV": 2.51, "least_unscreened_plasma_energy_over_polarisations_eV": 1.97, "polarisation_of_plasmon_and_onset": "along a", "lowest_plasmon_eV": 19.95, "interband_onset_eV": null, "reflectance_percent": {"450 nm": 40, "550 nm": 42, "633 nm": 43, "650 nm": 43}, "permittivity_at_633_nm": {"ε1": 10, "ε2": 14}, "interband_ε2": {"0.5 eV": 39, "0.75 eV": 26, "1 eV": 19, "1.25 eV": 9.5, "1.5 eV": 10, "2 eV": 14, "3 eV": 14, "5 eV": 9.4}, "colour_CIELAB": {"L*": 71, "a*": 0, "b*": 2, "C*": 2}, "sunlight_absorbed_by_an_opaque_piece_percent": 55, "daylight_through_a_10_nm_film_percent": 30, "width_of_hyperbolic_range_eV": 0.0, "absorption_of_a_small_sphere_in_water_um2_per_um3": {"400 to 700 nm": 12, "700 to 1350 nm": 6.7}, "mean_interband_ε2_from_800_to_2500_nm": 19}, "structure": {"cell": {"a": 9.214, "b": 11.534, "c": 3.637}, "sites": [["Y", "4g", 0.0549, 0.1241, 0], ["Y", "4g", 0.1765, 0.4124, 0], ["Ir", "4g", 0.1388, 0.6783, 0], ["B", "4h", 0.0166, 0.2866, 0.5], ["B", "4h", 0.0527, 0.5668, 0.5], ["B", "4h", 0.1178, 0.9675, 0.5], ["B", "4h", 0.1342, 0.8146, 0.5], ["B", "4h", 0.2066, 0.233, 0.5], ["B", "4h", 0.2479, 0.5791, 0.5]], "relaxed_in": "r²SCAN", "starting_structure": "a calculated one from the Open Quantum Materials Database"}, "ground_state": {"method": "r²SCAN", "program": "dft", "energy_above_hull_meV_per_atom": 38, "magnetic_order": "none"}, "notes_on_the_results": {"notes": ["The free electrons' plasma energy is 2.51 eV (3.0 along a, 2.4 along b and 2.0 along c). The plasmon is given for light polarised along a, where the crystal conducts best. That polarisation's ε₁ first rises through zero at 1.26 eV, but with an ε₂ of 7.7 that is too damped to count as a plasmon. The lowest zero that is sharp, or has little loss, is the plasmon at 19.95 eV.", "Up to 8 eV, the mean ε₂ of the transitions between bands has a local peak of 14 at 2.3 eV. For light polarised along a, the ε₂ of the transitions between bands is already over 1 at 0.3 eV, the lowest energy that is looked at, so no onset is given. A clear window, in which it stays under 1 just above the plasmon, is looked for only where the plasmon lies under 5 eV.", "At 633 nm, depending on the polarisation, it reflects 41% along a, 43% along b and 45% along c, a contrast of 4 points.", "Between 0.5 and 5 eV, a small sphere of it in water absorbs with its most prominent peak at 1.23 eV, where its cross-section for each volume is 10 μm² per μm³ and ε is −1.1 + 7.8i for the polarisation that absorbs most. By 5 eV that cross-section has risen further, to 37. The sphere's plasmon needs ε₁ near −3.5 and a small ε₂.", "From 5.48 eV to 6.68 eV, ε₁ is negative for one polarisation and positive for another, and that is the widest of several such stretches. But to count as hyperbolic it has to be larger in size than ε₂ in both, and no such range is 0.05 eV wide. Within that stretch it comes nearest at 6.24 eV, where ε is 1.9 + 8.3i along a, 2.7 + 7.3i along b and −0.93 + 8.5i along c."]}, "run_times": {"this_property": ["r²SCAN single point with independent-particle optics (36 atoms, 162 k-points, 304 bands, k·p interpolation between the k-points): 1.9 min on 16 vCPUs (AMD EPYC)."]}}